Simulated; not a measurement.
{"material": "P6₃/mmc Ti₂GaN(0001) on Pm-3m Cu₃Au(111)", "family": "joints between two conductors", "design": {"substrate": "Cu3Au", "film": "Ti2GaN", "fit": 1}, "method": "One abrupt interface between two stoichiometric slabs in vacuum, at 0 K, with the film strained to the substrate. Indices are on the axes of each space group's standard setting. Each crystal was relaxed beforehand in r²SCAN+rVV10 in VASP. The learned potential PET-MAD ranked its faces and endings, and with D3 chose the arrangement, and but for magnetic metals and some other magnets set the film's thinning and inner displacements and each slab's far face, which DFT holds as they are. r²SCAN+rVV10 in our DFT code (PAW, 480 eV, dipole correction) relaxed up to 6 Å on each side of the interface, and the same atoms of each slab alone, for up to three pairs of endings. The values are those of the pair with the highest work of separation less the cost of its two cuts, which is the potential's less what the bare slabs gain in DFT.", "check_against_measurements": {"summary": "The works were compared with published values for 30 pairs. The 6 pairs of solid elements, whose values rest on estimated surface energies, were 0.27 J/m² off (root mean square), but the 24 of a metal on a carbide, nitride or boride, mostly measured as liquid drops and then raised by 28% (the median by which the solid metals' calculated surface energies exceed their liquids' measured surface tensions), were 1.3 J/m² too high on average, and their differences hardly beat predicting none (1.15 against 1.26 J/m²). The work functions of 41 faces, nearly all of elements, were 0.31 eV off, and 0.11 eV too low on average. Works between other compounds, and the distance, are unchecked. About a fifth of the library was added after this comparison: most of its magnets, ordered alloys and semimetals, every crystal of over 24 atoms, and those with Pr, Nd or a noble gas.", "properties": {"work of separation": {"bar": "missed, with an error in a change of 1.18 J/m², against a bar of 0.45 and 1.44 for predicting no change", "least_change_taken_as_resolved": "1.45 J/m²"}, "contact potential": {"bar": "missed, with an error in a change of 0.41 eV, against a bar of 0.30 and 0.82 for predicting no change", "least_change_taken_as_resolved": "0.45 eV"}}}, "warnings": ["Nothing tests how far the two crystals would react in time, or whether this interface could be grown. Other faces, endings or oxygen contents can give very different values."], "substrate": {"formula": "Cu3Au", "space_group": "Pm-3m", "lattice_lengths_A": [3.726, 3.726, 3.726], "face": "(111)", "cells_in_the_ending": 1, "outer_planes_before_relaxing": "Cu₃Au, Cu₃Au at 2.2 Å", "on_the_relaxed_bare_face": "each element's outermost atom lies at a depth of 0.0 Å for Au and 0.1 Å for Cu", "bare_work_function_eV": 5.0}, "film": {"formula": "Ti2GaN", "space_group": "P6_3/mmc", "lattice_lengths_A": [2.993, 2.993, 13.243], "face": "(0001)", "cells_in_the_ending": 1, "outer_planes_before_relaxing": "Ti, N at 1.2 Å, Ti at 2.3 Å", "on_the_relaxed_bare_face": "each element's outermost atom lies at a depth of 0.0 Å for Ti, 1.1 Å for N and 4.4 Å for Ga", "note": "The lattice lengths are the unstrained crystal's, and the bare levels the strained film's.", "bare_work_function_eV": 4.89}, "fit": "3 cells of Ti₂GaN(0001) on 1 of Cu₃Au(111), with [01-10] along [10-1], in 24.0 Å² and 48 atoms; the film is strained by +1.6% and +1.6% in the plane and −0.9% along its normal", "values": {"work_of_separation_J_per_m2": 4.17, "shortest_distance_across_A": 2.51, "contact_potential_eV": -0.11}, "standard_errors": {}, "definitions": {"work_of_separation_J_per_m2": "The energy to part the interface into two relaxed slabs, with the film still strained.", "shortest_distance_across_A": "The shortest distance between an atom of the substrate and one of the film.", "contact_potential_eV": "The film's work function less the substrate's, on the bare faces that join."}, "search": ["the learned potential PET-MAD, with D3's dispersion, relaxed 32 placings of 2 pairs of endings, and has a work of separation of 4.62 J/m² for this one", "Cu₃Au ends, before relaxing and in one cell of its face, in Cu₃Au, Cu₃Au at 2.2 Å", "Ti₂GaN ends, before relaxing and in one cell of its face, in Ti, N at 1.2 Å, Ti at 2.3 Å"], "other_endings": ["in the same DFT with Ti₂GaN ending in Ga, Ti at 2.2 Å, which ranks 1.09 J/m² behind: contact potential −0.78 eV and work of separation 3.08 J/m², with a bare work function of 4.22 eV for Ti₂GaN and Ga–Cu nearest across (its joined cell's furthest atom, of Cu, moved 0.17 Å)"], "bonding": "shortest distance across 2.51 Å (Ti–Cu, the film's atom first); contacts within 1.17 times their covalent radii and 0.7 Å of both atoms' shortest: Ti–Cu 29.1 per nm² at 2.51–3.06 Å, Ti–Au 8.3 per nm² at 2.59–2.91 Å", "structure": {"cell_A": [[5.269, 0.0, 0.0], [-2.635, 4.563, 0.0], [0.0, 0.0, 38.4]], "symbols": "Cu Cu Cu Au Cu Cu Cu Au Cu Cu Cu Au Cu Cu Cu Au Cu Cu Cu Au Cu Cu Cu Au Ga Ti N Ti Ga Ti N Ti Ga Ti N Ti Ga Ti N Ti Ga Ti N Ti Ga Ti N Ti", "substrate_atoms": 24, "positions_from_the_learned_potential_A": [[-1.36, 3.83, 7.35], [0.0, 1.47, 7.35], [1.36, 3.83, 7.35], [2.64, 1.52, 7.24], [3.94, 0.77, 9.44], [2.64, 3.03, 9.44], [1.33, 0.77, 9.44], [0.0, 3.04, 9.45], [1.32, 2.28, 11.57], [2.63, 0.0, 11.57], [3.95, 2.28, 11.57], [0.0, 0.0, 11.57], [-1.32, 3.8, 13.71], [0.0, 1.54, 13.69], [1.33, 3.8, 13.71], [2.64, 1.51, 13.71], [4.01, 0.75, 15.82], [2.63, 2.99, 15.87], [1.25, 0.76, 15.81], [-0.0, 3.07, 15.87], [1.22, 2.35, 18.09], [2.63, 0.33, 17.83], [-1.25, 2.3, 18.06], [2.66, 4.49, 18.04], [3.53, 1.17, 31.16], [2.64, 2.7, 29.02], [-0.87, 2.7, 27.89], [3.52, 1.18, 26.75], [2.64, 2.7, 24.63], [3.51, 1.17, 22.49], [-0.88, 2.71, 21.39], [2.63, 2.69, 20.26], [0.89, 2.7, 31.16], [0.01, 4.22, 29.02], [1.76, 4.22, 27.89], [0.88, 2.7, 26.75], [0.01, 4.22, 24.63], [0.88, 2.7, 22.5], [1.76, 4.22, 21.36], [0.02, 4.17, 20.24], [-1.74, 4.22, 31.16], [0.01, 1.18, 29.02], [1.76, 1.18, 27.89], [-1.75, 4.22, 26.75], [0.01, 1.18, 24.63], [-1.75, 4.23, 22.49], [1.77, 1.16, 21.36], [0.01, 1.23, 20.28]], "relaxed_positions_A": [[-1.36, 3.83, 7.35], [0.0, 1.47, 7.35], [1.36, 3.83, 7.35], [2.64, 1.52, 7.24], [3.94, 0.77, 9.44], [2.64, 3.03, 9.44], [1.33, 0.77, 9.44], [0.0, 3.04, 9.45], [1.32, 2.28, 11.57], [2.63, 0.0, 11.57], [3.95, 2.28, 11.57], [0.0, 0.0, 11.57], [-1.33, 3.82, 13.72], [-0.0, 1.56, 13.69], [1.32, 3.81, 13.72], [2.64, 1.52, 13.71], [4.02, 0.77, 15.83], [2.62, 3.0, 15.89], [1.26, 0.79, 15.82], [-0.02, 3.09, 15.88], [1.2, 2.41, 18.12], [2.64, 0.36, 17.86], [-1.24, 2.32, 18.11], [2.69, 4.51, 18.04], [3.5, 1.15, 31.2], [2.62, 2.68, 29.06], [-0.9, 2.68, 27.93], [3.49, 1.16, 26.79], [2.62, 2.68, 24.67], [3.48, 1.14, 22.53], [-0.91, 2.68, 21.43], [2.6, 2.67, 20.29], [0.87, 2.67, 31.2], [-0.02, 4.2, 29.06], [1.74, 4.2, 27.93], [0.86, 2.68, 26.79], [-0.02, 4.2, 24.67], [0.86, 2.68, 22.54], [1.74, 4.2, 21.39], [-0.01, 4.13, 20.25], [-1.77, 4.19, 31.2], [-0.02, 1.15, 29.06], [1.74, 1.16, 27.93], [-1.78, 4.2, 26.79], [-0.02, 1.16, 24.67], [-1.78, 4.21, 22.52], [1.74, 1.14, 21.38], [-0.01, 1.21, 20.31]], "largest_force_eV_per_A": 0.022}, "run_times": ["structure search with the learned potential PET-MAD and D3 (48 atoms): 100 s on 16 vCPUs (AMD EPYC).", "r²SCAN+rVV10 relaxation of a slab in our DFT code, 5 runs (24 to 48 atoms): 33 to 196 s each on 16 vCPUs (AMD EPYC, Intel Xeon).", "r²SCAN+rVV10 single point of a slab in our DFT code, 5 runs (24 to 48 atoms): 45 to 163 s each on 16 vCPUs (AMD EPYC, Intel Xeon)."]}